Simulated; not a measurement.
{"formula": "Sm2Ta2O7Cl2", "space_group": "C2/m", "property": "surface energy and band edges", "of": {"face": "(0 0 1)", "termination": "O, with SmO2 at 0.58 Å beneath it as cut"}, "method": {"name": "r²SCAN on a slab, with HSE06 for the band edges that are marked so", "program": "our DFT code", "known_error": "In our tests on ten faces, ionisation energies were on average 0.4 eV off in HSE06 and 0.8 in r²SCAN, and up to 1.1 and 1.7 too low (MgO), and seven faces' affinities 0.3 and 0.4 eV off on average, and up to 0.9 and 1.2; the surface energy is untested."}, "notes": ["The cut breaks 20.1 Sm–O (2.43 to 2.46 Å) and 6.7 Ta–O (2.25 Å) bonds per nm², for the two new faces together.", "The band edges leave out the 4f levels of Sm, which may really lie in the gap and set the ionisation energy or the affinity.", "The slab is bare and stoichiometric. A learned potential (PET-OMat) chose its cut and starting positions, from which r²SCAN relaxed it, with its middle held. A reconstruction may have been missed.", "The values leave out spin–orbit coupling.", "The remaining notes are on the crystal's structure and ground state.", "Sm is calculated as trivalent, with its 4f electrons held in the core, so their moment and levels are left out. Its PAW file is pslibrary's, regenerated with an added f projector that was set by agreement with VASP.", "Sm's empty 4f level may really lie below the conduction band, and narrow the gap.", "The gap in r²SCAN is usually too narrow, unless a real 4f level lies inside it.", "The ground state's values with spin–orbit coupling are our DFT code's without it, plus the changes that VASP finds in r²SCAN, since our DFT code can't add it with our PAW files that hold 4f electrons in the core."], "values": {"surface_energy_J_per_m2": 1.28, "ionisation_energy_eV": 7.04, "electron_affinity_eV": 3.32, "ionisation_energy_hse06_eV": 7.7, "electron_affinity_hse06_eV": 3.03, "gap_at_face_eV": 3.72, "tensile_surface_stress_averaged_over_directions_N_per_m": 1.1, "outer_atoms_move_out_from_slab_middle_A": {"O": 0.16}}, "structure": {"cell": {"a": 15.309, "b": 3.902, "c": 6.87, "beta": 113.84}, "sites": [["Sm", "4i", 0.3071, 0, 0.3369], ["Ta", "4i", 0.0348, 0, 0.2994], ["O", "2a", 0, 0, 0], ["O", "4i", 0.0819, 0, 0.6547], ["O", "4i", 0.1761, 0, 0.4333], ["O", "4i", 0.4532, 0, 0.6592], ["Cl", "4i", 0.3211, 0, 0.9342]], "relaxed_in": "r²SCAN", "starting_structure": "a calculated one from the Materials Project", "slab": {"atoms": 39, "thickness_A": 18.9, "surface_cell": {"a": 3.9, "b": 7.9, "gamma": 75.7}}}, "ground_state": {"method": "r²SCAN", "program": "our DFT code", "energy_above_hull_meV_per_atom": 0, "magnetic_order_without_4f_moments": "none"}, "notes_on_the_results": {"notes": ["Another cut of this face gives 0.98 J/m²."]}, "run_times": {"this_property": ["The learned potential PET-OMat, first guess at the structure, which DFT may not use (13 atoms): 7 s on 4 vCPUs (Intel Xeon).", "The learned potential PET-OMat, screening and relaxations of candidate slabs, 3 runs (at most 128 atoms): from 54 s (1 face) to 6.7 min (13 faces) on 16 vCPUs, summing to 9.4 min.", "Our DFT code, r²SCAN relaxation in a fixed cell, 8 runs (cell with vacuum): from 21 s (26 atoms, 15 k-points, 7 steps) to 2.5 min (117 atoms, 6 k-points, 9 steps) on 16 vCPUs (Intel Xeon), summing to 7.7 min.", "Our DFT code, r²SCAN single point, 7 runs: from 14 s (13 atoms, 72 k-points) to 44 s (26 atoms, 18 k-points, cell with vacuum) on 4 vCPUs (Intel Xeon), summing to 3.1 min.", "Our DFT code, r²SCAN single point, 9 runs: from 8 s (26 atoms, 36 k-points) to 70 s (117 atoms, 6 k-points, cell with vacuum) on 16 vCPUs (Intel Xeon), summing to 4.9 min.", "Our DFT code, r²SCAN single point with band energies, 4 runs (cell with vacuum): from 55 s (39 atoms, 18 k-points, bands at 26 k-points) to 2.2 min (117 atoms, 6 k-points, bands at 17 k-points) on 16 vCPUs (Intel Xeon), summing to 5.7 min.", "Our DFT code, r²SCAN single point with band energies, 2 runs (13 atoms, bands at 1 k-point): 9 s (36 k-points) and 10 s (48 k-points) on 4 vCPUs (Intel Xeon).", "Our DFT code, HSE06 single point with band energies (13 atoms, 36 k-points, bands at 4 k-points): 1.7 min on 16 vCPUs (Intel Xeon).", "Our DFT code, HSE06 single point, 4 runs (cell with vacuum): from 5.1 min (26 atoms, 8 k-points) to 69 min (78 atoms, 2 k-points) on 16 vCPUs (Intel Xeon), summing to 1.8 h.", "Together these used 36 vCPU-hours.", "These runs were for 4 cuts of its faces together."]}}